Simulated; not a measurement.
{"material": "OsO₂ on 6H-SiC(0001)", "family": "contacts to silicon carbide", "design": {"semiconductor": "6H-SiC", "face": "(0001)", "contact": "OsO2"}, "name": "OsO₂ on 6H-SiC(0001)", "semiconductor": "6H-SiC", "semiconductor_face": "(0001)", "contact": "OsO2", "contact_structure": "relaxed from COD 9007542", "contact_space_group": "P4_2/mnm", "spin": "none, so any magnetic order is left out", "terminating_element": null, "segregated_element": null, "method": "Periodic cells of alternating semiconductor and contact, each with two interfaces and its own orientation of the contact, which takes the strain. The learned potential PET-MAD chose each cell's endings and arrangement. Our DFT code then relaxed all but the semiconductor's middle in r²SCAN (PAW, 480 eV). A barrier joins r²SCAN's Fermi level to the bulk's HSE06 band edges through the electrostatic potential in that middle, with spin–orbit coupling in the valence edge. It is the named face's, and the interface energy is the mean of that face's and the opposite one's. The interface energy is against the bulk semiconductor and the strained contact, whose strain energy is the learned potential's, at the chemical potentials given, which are in the middle of any range that is left free, and against the pure element for any added atoms. That with no reservoir has each cell at the potentials that favour it least, of those that the two crystals allow. A relaxation has settled once its forces are under 0.12 eV/Å and the next step promises under 0.03 eV, or once they are under 0.35 eV/Å and two steps have gained under 0.03 eV.", "check_against_measurements": {"summary": "This method failed its comparison with measurements on such contacts. Against 8 published barriers of cleanly laid or reacted contacts on bare 6H-SiC, it was 0.39 eV off (root mean square), and 0.18 eV too high on average. Seven more, on oxygen-covered 3C-SiC, were 0.71 eV too low. Over all 15, the difference between two contacts was 0.51 eV off, which is worse than the 0.41 eV of predicting none, and had the right sign in only 12 of 23 pairs that differ by 0.2 eV or more. Most compounds, and interface energies, are unchecked. The calculated gaps are 0.11 to 0.14 eV under the measured ones in Hara's thesis (Kyoto University). So these values are this method's, and aren't known to be a real contact's.", "properties": {}}, "notes": ["on this polar face the barrier is rough, as the potential's slope in the semiconductor's middle is followed in a straight line to the face", "every interface is clean and at 0 K; the search lets the outer 3 to 4 Å of each crystal mix, which for a reactive metal can take up most or all of the contact, as that may be only 11 Å thick", "the search is short and can miss the lowest arrangement, and the barriers have no image lowering or band bending", "the k-mesh is shifted to leave out the zone's centre, so states at a band's very edge aren't sampled; a negative barrier means that the Fermi level lies in the band, and its size is rough", "VASP supplied the band edges' small steps from the k-mesh to the true extrema, and the spin–orbit shift", "the search could add or remove outer atoms, so the element that meets the contact needn't be the one that usually ends this face"], "caution": "Some of these results are doubtful; see the notes after them.", "electron_barrier_eV": 1.69, "hole_barrier_eV": 1.22, "hse06_band_gap_eV": 2.91, "interface_energy_J_per_m2": -2.94, "interface_energy_with_no_reservoir_J_per_m2": -1.33, "values_are": "means over the cells", "cells_without_a_result": 0, "barrier_standard_error_eV": 0.19, "barrier_standard_error_is": "from the 0.27 eV by which such a contact's cells usually scatter", "chemical_potentials_against_the_elements_eV": {"Si": -0.36, "C": -0.36, "Os": -1.57, "O": -0.79}, "cells": [{"contact_face": "(101)", "contact_strains_percent": [3.3, -2.9], "area_angstrom2": 49.2, "formula": "C54O42Os16Si60", "electron_barrier_eV": 1.73, "hole_barrier_eV": 1.18, "interface_energy_J_per_m2": -2.58, "rough_electron_barrier_at_the_opposite_face_eV": 1.17, "k_mesh": [6, 4, 1], "largest_force_eV_per_angstrom": 0.176, "relaxation_settled": true, "thickest_mixed_layer_angstrom": 0.1, "contact_atoms": 58, "contact_atoms_over_3.6_angstrom_from_the_semiconductors": 31, "structure_from_the_learned_potential": {"lattice_angstrom": [[0.0, 5.329, 0.0], [-9.23, 0.0, 0.0], [3.043, 1.639, 36.106]], "species": ["O", "O", "O", "O", "Os", "Os", "Os", "Os", "O", "O", "O", "O", "O", "O", "O", "O", "Si", "Si", "Si", "Si", "O", "O", "Si", "Si", "C", "C", "C", "C", "C", "C", "Si", "Si", "Si", "Si", "Si", "Si", "C", "C", "C", "C", "C", "C", "Si", "Si", "Si", "Si", "Si", "Si", "C", "C", "C", "C", "C", "C", "Si", "Si", "Si", "Si", "Si", "Si", "C", "C", "C", "C", "C", "C", "Si", "Si", "Si", "Si", "Si", "Si", "C", "C", "C", "C", "C", "C", "Si", "Si", "Si", "Si", "Si", "Si", "C", "C", "C", "C", "C", "C", "Si", "Si", "Si", "Si", "Si", "Si", "C", "C", "C", "C", "C", "C", "Si", "Si", "Si", "Si", "Si", "Si", "C", "C", "C", "C", "C", "C", "Si", "Si", "Si", "Si", "Si", "Si", "C", "C", "C", "C", "C", "C", "Si", "Si", "Si", "Si", "Si", "Si", "O", "O", "O", "O", "O", "O", "O", "O", "Os", "Os", "Os", "Os", "O", "O", "O", "O", "O", "O", "O", "O", "Os", "Os", "Os", "Os", "O", "O", "O", "O", "O", "O", "O", "O", "Os", "Os", "Os", "Os", "O", "O", "O", "O"], "cartesian_positions_angstrom": [[-1.344, 3.393, -15.815], [-6.281, 0.692, -15.796], [-1.705, 0.705, -15.736], [-5.905, 3.334, -15.725], [-0.35, 4.858, -14.973], [-7.285, 2.178, -14.974], [-2.642, 2.245, -14.922], [-4.968, 4.879, -14.907], [-4.083, 1.09, -14.061], [-8.122, 0.664, -14.078], [-8.77, 3.302, -14.08], [-3.578, 3.784, -13.924], [-1.027, 4.885, -12.91], [-6.618, 2.169, -12.869], [-5.477, 4.941, -12.81], [-1.824, 2.594, -12.791], [-0.146, 3.433, -12.421], [-7.747, 0.849, -12.364], [-3.391, 3.196, -12.309], [-4.122, 0.964, -12.299], [-7.785, 4.42, -12.327], [-9.167, 1.69, -12.27], [-6.308, 3.655, -12.146], [-1.679, 0.911, -12.145], [-3.1, 3.573, -10.441], [-0.064, 3.552, -10.43], [-4.584, 0.874, -10.399], [-7.627, 0.883, -10.405], [-6.141, 3.532, -10.342], [-1.537, 0.889, -10.304], [-9.202, 1.785, -9.772], [-1.559, 4.429, -9.763], [-6.118, 1.742, -9.763], [-7.731, 4.443, -9.764], [-4.609, 4.451, -9.754], [-3.078, 1.784, -9.718], [-4.615, 4.441, -7.874], [-7.702, 4.436, -7.881], [-9.22, 1.777, -7.879], [-6.143, 1.772, -7.877], [-1.552, 4.433, -7.874], [-3.078, 1.788, -7.851], [-7.688, 2.661, -7.242], [-0.007, 0.0, -7.244], [-6.16, 5.326, -7.241], [-1.528, 2.663, -7.232], [-3.079, -0.001, -7.232], [-4.618, 2.667, -7.227], [-6.156, 5.328, -5.35], [-7.69, 2.664, -5.348], [-3.079, 5.329, -5.344], [-4.617, 2.666, -5.342], [-0.003, -0.001, -5.35], [-1.537, 2.664, -5.343], [-7.693, 4.44, -4.72], [0.001, 1.776, -4.719], [-4.618, 4.442, -4.717], [-6.154, 1.776, -4.718], [-1.539, 4.441, -4.718], [-3.077, 1.777, -4.717], [-7.692, 4.441, -2.831], [0.0, 1.776, -2.831], [-4.615, 4.441, -2.831], [-6.153, 1.776, -2.831], [-1.538, 4.441, -2.831], [-3.077, 1.776, -2.831], [0.0, 3.553, -2.204], [-1.538, 0.888, -2.204], [-6.153, 3.553, -2.204], [-7.692, 0.888, -2.204], [-3.077, 3.553, -2.204], [-4.615, 0.888, -2.204], [0.0, 3.553, -0.317], [-1.538, 0.888, -0.317], [-6.153, 3.553, -0.317], [-7.692, 0.888, -0.317], [-3.077, 3.553, -0.317], [-4.615, 0.888, -0.317], [-6.153, 5.329, 0.314], [-7.692, 2.664, 0.314], [-3.077, 5.329, 0.314], [-4.615, 2.664, 0.314], [0.0, 0.0, 0.314], [-1.538, 2.664, 0.314], [-6.153, 5.329, 2.206], [-7.692, 2.664, 2.206], [-3.077, 5.329, 2.206], [-4.615, 2.664, 2.206], [0.0, 0.0, 2.206], [-1.538, 2.664, 2.206], [0.0, 3.553, 2.831], [-1.538, 0.888, 2.831], [-6.153, 3.553, 2.831], [-7.692, 0.888, 2.831], [-3.077, 3.553, 2.831], [-4.615, 0.888, 2.831], [-0.004, 3.553, 4.72], [-1.534, 0.888, 4.72], [-6.148, 3.556, 4.719], [-7.694, 0.886, 4.721], [-3.075, 3.551, 4.721], [-4.62, 0.892, 4.719], [-7.693, 4.431, 5.34], [0.005, 1.78, 5.355], [-4.605, 4.448, 5.35], [-6.164, 1.783, 5.35], [-1.543, 4.445, 5.354], [-3.075, 1.767, 5.341], [-3.074, 1.756, 7.219], [-7.696, 4.42, 7.219], [-4.596, 4.452, 7.242], [-6.174, 1.788, 7.242], [-9.225, 1.786, 7.249], [-1.544, 4.45, 7.249], [-4.6, 2.656, 7.822], [-6.17, 5.321, 7.823], [-9.212, 5.326, 7.85], [-1.558, 2.662, 7.85], [-7.708, 2.676, 7.937], [-3.063, 0.012, 7.936], [-4.594, 2.657, 9.665], [-6.173, 5.322, 9.665], [-9.182, 5.323, 9.701], [-1.586, 2.658, 9.7], [-7.724, 2.677, 9.962], [-3.046, 0.013, 9.962], [-4.677, 4.411, 10.298], [-6.092, 1.748, 10.298], [-1.401, 4.38, 10.396], [-0.137, 1.715, 10.397], [-7.663, 4.54, 10.496], [-3.104, 1.876, 10.496], [-5.144, 4.101, 11.81], [-5.631, 1.442, 11.812], [-0.698, 1.264, 11.86], [-0.842, 3.928, 11.861], [-7.629, 4.933, 12.181], [-3.142, 2.267, 12.181], [-2.883, 5.021, 12.949], [-7.892, 2.355, 12.95], [-8.882, 3.82, 13.37], [-1.889, 1.155, 13.371], [-6.593, 1.158, 13.412], [-4.179, 3.823, 13.411], [-0.473, 0.063, 14.236], [-1.065, 2.727, 14.237], [-5.184, -0.012, 14.224], [-5.588, 2.651, 14.227], [-7.955, 3.974, 15.158], [-3.381, 3.917, 15.264], [-7.387, 1.252, 15.266], [-2.813, 1.309, 15.157], [-8.846, 0.226, 16.032], [-4.241, 0.23, 15.999], [-1.924, 2.89, 16.032], [-6.529, 2.894, 16.002], [-0.491, 1.825, 16.824], [-5.099, 1.836, 16.801], [-1.047, 4.487, 16.825], [-5.666, 4.499, 16.8], [-7.992, 0.448, 17.801], [-3.353, 0.442, 17.778], [-7.414, 3.111, 17.78], [-2.774, 3.104, 17.804], [-8.845, 2.061, 18.616], [-4.215, 2.049, 18.58], [-1.927, 4.718, 18.616], [-6.552, 4.721, 18.576], [-0.49, 3.655, 19.431], [-5.096, 3.655, 19.373], [-1.06, 0.999, 19.423], [-5.67, 0.991, 19.378]]}, "structure_relaxed_in_r2scan": {"lattice_angstrom": [[0.0, 5.329, 0.0], [-9.23, 0.0, 0.0], [3.035, 1.696, 36.114]], "species": ["O", "O", "O", "O", "Os", "Os", "Os", "Os", "O", "O", "O", "O", "O", "O", "O", "O", "Si", "Si", "Si", "Si", "O", "O", "Si", "Si", "C", "C", "C", "C", "C", "C", "Si", "Si", "Si", "Si", "Si", "Si", "C", "C", "C", "C", "C", "C", "Si", "Si", "Si", "Si", "Si", "Si", "C", "C", "C", "C", "C", "C", "Si", "Si", "Si", "Si", "Si", "Si", "C", "C", "C", "C", "C", "C", "Si", "Si", "Si", "Si", "Si", "Si", "C", "C", "C", "C", "C", "C", "Si", "Si", "Si", "Si", "Si", "Si", "C", "C", "C", "C", "C", "C", "Si", "Si", "Si", "Si", "Si", "Si", "C", "C", "C", "C", "C", "C", "Si", "Si", "Si", "Si", "Si", "Si", "C", "C", "C", "C", "C", "C", "Si", "Si", "Si", "Si", "Si", "Si", "C", "C", "C", "C", "C", "C", "Si", "Si", "Si", "Si", "Si", "Si", "O", "O", "O", "O", "O", "O", "O", "O", "Os", "Os", "Os", "Os", "O", "O", "O", "O", "O", "O", "O", "O", "Os", "Os", "Os", "Os", "O", "O", "O", "O", "O", "O", "O", "O", "Os", "Os", "Os", "Os", "O", "O", "O", "O"], "cartesian_positions_angstrom": [[-1.322, 3.359, -15.799], [-6.29, 0.665, -15.782], [-1.691, 0.679, -15.747], [-5.905, 3.31, -15.725], [-0.329, 4.863, -14.982], [-7.289, 2.181, -14.979], [-2.622, 2.219, -14.907], [-4.975, 4.859, -14.89], [-4.056, 1.065, -14.075], [-8.085, 0.64, -14.069], [-8.785, 3.28, -14.07], [-3.58, 3.76, -13.959], [-1.023, 4.879, -12.9], [-6.621, 2.16, -12.851], [-5.423, 4.925, -12.788], [-1.836, 2.598, -12.789], [-0.136, 3.441, -12.419], [-7.744, 0.852, -12.358], [-3.402, 3.196, -12.313], [-4.13, 0.94, -12.296], [-7.751, 4.417, -12.324], [-9.174, 1.687, -12.278], [-6.286, 3.643, -12.126], [-1.651, 0.922, -12.142], [-3.11, 3.568, -10.448], [-0.067, 3.557, -10.435], [-4.599, 0.872, -10.403], [-7.635, 0.891, -10.407], [-6.144, 3.533, -10.331], [-1.544, 0.892, -10.306], [-9.21, 1.787, -9.774], [-1.564, 4.435, -9.769], [-6.126, 1.745, -9.754], [-7.734, 4.448, -9.777], [-4.614, 4.45, -9.746], [-3.093, 1.773, -9.725], [-4.62, 4.441, -7.866], [-7.708, 4.436, -7.888], [-9.222, 1.784, -7.877], [-6.148, 1.774, -7.866], [-1.551, 4.437, -7.877], [-3.083, 1.789, -7.854], [-7.692, 2.665, -7.24], [-0.006, 0.005, -7.248], [-6.166, 5.328, -7.241], [-1.533, 2.668, -7.236], [-3.082, -0.001, -7.233], [-4.621, 2.668, -7.223], [-6.156, 5.33, -5.348], [-7.691, 2.664, -5.346], [-3.079, 5.332, -5.344], [-4.617, 2.667, -5.338], [-0.005, 0.001, -5.351], [-1.539, 2.665, -5.345], [-7.695, 4.441, -4.72], [-0.002, 1.777, -4.72], [-4.618, 4.443, -4.715], [-6.155, 1.778, -4.716], [-1.54, 4.442, -4.718], [-3.078, 1.778, -4.715], [-7.692, 4.441, -2.831], [0.0, 1.776, -2.831], [-4.615, 4.441, -2.831], [-6.153, 1.776, -2.831], [-1.538, 4.441, -2.831], [-3.077, 1.776, -2.831], [0.0, 3.553, -2.204], [-1.538, 0.888, -2.204], [-6.153, 3.553, -2.204], [-7.692, 0.888, -2.204], [-3.077, 3.553, -2.204], [-4.615, 0.888, -2.204], [0.0, 3.553, -0.317], [-1.538, 0.888, -0.317], [-6.153, 3.553, -0.317], [-7.692, 0.888, -0.317], [-3.077, 3.553, -0.317], [-4.615, 0.888, -0.317], [-6.153, 5.329, 0.314], [-7.692, 2.664, 0.314], [-3.077, 5.329, 0.314], [-4.615, 2.664, 0.314], [0.0, 0.0, 0.314], [-1.538, 2.664, 0.314], [-6.153, 5.329, 2.206], [-7.692, 2.664, 2.206], [-3.077, 5.329, 2.206], [-4.615, 2.664, 2.206], [0.0, 0.0, 2.206], [-1.538, 2.664, 2.206], [0.0, 3.553, 2.831], [-1.538, 0.888, 2.831], [-6.153, 3.553, 2.831], [-7.692, 0.888, 2.831], [-3.077, 3.553, 2.831], [-4.615, 0.888, 2.831], [-0.005, 3.552, 4.716], [-1.534, 0.887, 4.716], [-6.149, 3.555, 4.716], [-7.694, 0.885, 4.717], [-3.074, 3.55, 4.717], [-4.619, 0.891, 4.716], [-7.694, 4.43, 5.34], [0.005, 1.78, 5.352], [-4.604, 4.447, 5.348], [-6.164, 1.782, 5.348], [-1.543, 4.445, 5.353], [-3.074, 1.766, 5.34], [-3.07, 1.76, 7.216], [-7.698, 4.424, 7.216], [-4.599, 4.451, 7.236], [-6.169, 1.787, 7.236], [-9.23, 1.782, 7.244], [-1.538, 4.446, 7.244], [-4.598, 2.657, 7.822], [-6.17, 5.321, 7.822], [-9.213, 5.327, 7.855], [-1.555, 2.662, 7.856], [-7.708, 2.674, 7.926], [-3.06, 0.009, 7.927], [-4.596, 2.659, 9.662], [-6.172, 5.324, 9.662], [-9.182, 5.329, 9.709], [-1.585, 2.665, 9.71], [-7.718, 2.678, 9.952], [-3.05, 0.013, 9.953], [-4.675, 4.413, 10.289], [-6.093, 1.748, 10.289], [-1.411, 4.39, 10.394], [-0.127, 1.726, 10.393], [-7.659, 4.535, 10.488], [-3.11, 1.87, 10.488], [-5.144, 4.151, 11.815], [-5.624, 1.484, 11.814], [-0.666, 1.279, 11.883], [-0.873, 3.944, 11.884], [-7.628, 4.917, 12.184], [-3.144, 2.253, 12.184], [-2.886, 5.016, 12.98], [-7.882, 2.352, 12.978], [-8.889, 3.812, 13.366], [-1.88, 1.148, 13.365], [-6.582, 1.144, 13.406], [-4.188, 3.808, 13.406], [-0.488, 0.046, 14.248], [-1.051, 2.711, 14.248], [-5.196, -0.019, 14.226], [-5.572, 2.645, 14.227], [-7.963, 3.963, 15.17], [-3.361, 3.9, 15.276], [-7.409, 1.234, 15.276], [-2.808, 1.302, 15.169], [-8.86, 0.222, 16.026], [-4.237, 0.218, 15.992], [-1.91, 2.888, 16.026], [-6.532, 2.882, 15.992], [-0.492, 1.831, 16.822], [-5.092, 1.842, 16.799], [-1.049, 4.497, 16.825], [-5.674, 4.505, 16.795], [-7.996, 0.454, 17.804], [-3.354, 0.443, 17.776], [-7.416, 3.112, 17.776], [-2.771, 3.112, 17.807], [-8.846, 2.077, 18.622], [-4.21, 2.069, 18.579], [-1.928, 4.738, 18.625], [-6.555, 4.741, 18.574], [-0.482, 3.678, 19.441], [-5.094, 3.683, 19.363], [-1.071, 1.024, 19.432], [-5.665, 1.014, 19.368]]}}, {"contact_face": "(111)", "contact_strains_percent": [6.5, -5.1], "area_angstrom2": 57.4, "formula": "C63O47Os18Si71", "electron_barrier_eV": 1.65, "hole_barrier_eV": 1.26, "interface_energy_J_per_m2": -3.31, "rough_electron_barrier_at_the_opposite_face_eV": 0.81, "k_mesh": [6, 4, 1], "largest_force_eV_per_angstrom": 0.115, "relaxation_settled": true, "thickest_mixed_layer_angstrom": 4.0, "contact_atoms": 65, "contact_atoms_over_3.6_angstrom_from_the_semiconductors": 26, "structure_from_the_learned_potential": {"lattice_angstrom": [[0.0, 5.329, 0.0], [-10.768, -2.664, 0.0], [3.195, 0.772, 36.463]], "species": ["O", "Os", "O", "Si", "O", "O", "O", "O", "Os", "O", "O", "Os", "Os", "O", "O", "O", "O", "O", "Si", "O", "Si", "Si", "Si", "Si", "Si", "O", "C", "C", "C", "C", "C", "C", "C", "Si", "Si", "Si", "Si", "Si", "Si", "Si", "C", "C", "C", "C", "C", "C", "C", "Si", "Si", "Si", "Si", "Si", "Si", "Si", "C", "C", "C", "C", "C", "C", "C", "Si", "Si", "Si", "Si", "Si", "Si", "Si", "C", "C", "C", "C", "C", "C", "C", "Si", "Si", "Si", "Si", "Si", "Si", "Si", "C", "C", "C", "C", "C", "C", "C", "Si", "Si", "Si", "Si", "Si", "Si", "Si", "C", "C", "C", "C", "C", "C", "C", "Si", "Si", "Si", "Si", "Si", "Si", "Si", "C", "C", "C", "C", "C", "C", "C", "Si", "Si", "Si", "Si", "Si", "Si", "Si", "C", "C", "C", "C", "C", "C", "C", "Si", "Si", "Si", "Si", "Si", "Si", "Si", "C", "C", "C", "C", "C", "C", "C", "Si", "Si", "Si", "Si", "Si", "Si", "Si", "O", "O", "O", "O", "O", "O", "O", "O", "Si", "Os", "Os", "O", "O", "Os", "O", "O", "O", "Os", "O", "O", "O", "Os", "Os", "O", "O", "Os", "Os", "O", "O", "O", "O", "O", "O", "Os", "Os", "O", "O", "Os", "Os", "O", "O", "O", "O", "O", "O", "Os", "Os"], "cartesian_positions_angstrom": [[-6.194, -0.084, -16.05], [-10.255, -0.075, -15.797], [-8.763, 1.034, -15.677], [-1.19, 4.813, -15.684], [-1.151, 1.175, -15.668], [-2.91, -0.477, -15.64], [-9.194, -1.605, -15.546], [-6.497, 2.657, -15.318], [-4.913, 3.88, -15.475], [-4.102, 2.052, -15.514], [-0.551, 3.788, -14.599], [-5.518, 0.981, -14.565], [-3.539, -0.571, -13.475], [-6.65, -0.103, -13.035], [-8.452, 2.231, -12.874], [-0.18, 0.674, -12.86], [-9.075, -0.354, -12.819], [-5.391, 2.195, -12.795], [-5.486, 3.934, -12.492], [-2.669, 1.978, -12.474], [-7.966, 0.738, -12.366], [-9.418, -1.863, -12.32], [-1.668, 0.578, -12.244], [-4.224, 1.125, -12.217], [-2.372, 3.552, -11.935], [-0.68, 3.544, -11.697], [-6.068, 3.638, -10.58], [-7.712, 0.884, -10.518], [-9.251, -1.808, -10.457], [-4.549, 0.95, -10.389], [-1.545, 0.811, -10.327], [-0.124, 3.518, -10.315], [-3.003, 3.545, -10.2], [-6.141, 1.828, -9.905], [-7.665, -0.893, -9.88], [-9.266, 1.754, -9.832], [-4.566, -0.856, -9.766], [-0.012, 1.725, -9.745], [-3.032, 1.77, -9.644], [-1.538, 4.448, -9.527], [-6.16, 1.797, -7.975], [-7.684, -0.891, -7.966], [-9.247, 1.76, -7.932], [-4.616, -0.872, -7.879], [-10.766, -0.903, -7.862], [-3.072, 1.764, -7.796], [-1.538, 4.444, -7.714], [-7.695, 2.665, -7.302], [-6.163, 0.017, -7.291], [-9.219, -0.009, -7.272], [-4.632, 2.673, -7.249], [-10.748, 2.662, -7.196], [-1.528, 2.647, -7.173], [-3.095, -0.003, -7.166], [-9.224, 0.001, -5.37], [-6.162, 0.009, -5.381], [-7.693, 2.668, -5.39], [-3.088, -0.004, -5.302], [-4.627, 2.667, -5.355], [0.015, -0.001, -5.322], [-1.533, 2.652, -5.306], [0.013, 1.775, -4.707], [-7.69, -0.888, -4.734], [-9.217, 1.774, -4.722], [-4.632, -0.887, -4.716], [-6.162, 1.779, -4.73], [-1.535, 4.439, -4.704], [-3.086, 1.778, -4.705], [0.0, 1.776, -2.831], [-7.692, -0.888, -2.831], [-9.23, 1.776, -2.831], [-4.615, -0.888, -2.831], [-6.153, 1.776, -2.831], [-1.538, 4.441, -2.831], [-3.077, 1.776, -2.831], [-1.538, 0.888, -2.204], [-9.23, -1.776, -2.204], [0.0, 3.553, -2.204], [-6.153, 3.553, -2.204], [-7.692, 0.888, -2.204], [-3.077, 3.553, -2.204], [-4.615, 0.888, -2.204], [-1.538, 0.888, -0.317], [-9.23, -1.776, -0.317], [0.0, 3.553, -0.317], [-6.153, 3.553, -0.317], [-7.692, 0.888, -0.317], [-3.077, 3.553, -0.317], [-4.615, 0.888, -0.317], [-9.23, 0.0, 0.314], [-6.153, 0.0, 0.314], [-7.692, 2.664, 0.314], [-3.077, 0.0, 0.314], [-4.615, 2.664, 0.314], [0.0, 0.0, 0.314], [-1.538, 2.664, 0.314], [-9.23, 0.0, 2.206], [-6.153, 0.0, 2.206], [-7.692, 2.664, 2.206], [-3.077, 0.0, 2.206], [-4.615, 2.664, 2.206], [0.0, 0.0, 2.206], [-1.538, 2.664, 2.206], [-1.538, 0.888, 2.831], [-9.23, -1.776, 2.831], [0.0, 3.553, 2.831], [-6.153, 3.553, 2.831], [-7.692, 0.888, 2.831], [-3.077, 3.553, 2.831], [-4.615, 0.888, 2.831], [-1.546, 0.892, 4.716], [-9.227, -1.768, 4.714], [-0.005, 3.559, 4.71], [-6.146, 3.545, 4.722], [-7.685, 0.892, 4.72], [-3.082, 3.549, 4.721], [-4.613, 0.881, 4.727], [-0.009, 1.781, 5.327], [-7.676, -0.886, 5.339], [-9.231, 1.782, 5.325], [-4.614, -0.895, 5.369], [-6.14, 1.77, 5.367], [-1.55, 4.445, 5.341], [-3.085, 1.778, 5.37], [-0.014, 1.785, 7.204], [-9.238, 1.782, 7.206], [-1.556, 4.452, 7.219], [-7.667, -0.888, 7.224], [-4.613, -0.898, 7.259], [-3.086, 1.787, 7.264], [-6.135, 1.764, 7.268], [-9.227, -0.013, 7.784], [-7.682, 2.656, 7.825], [-0.027, 0.009, 7.822], [-1.548, 2.689, 7.873], [-3.096, 0.005, 7.912], [-6.119, -0.014, 7.927], [-4.613, 2.68, 7.965], [-9.227, -0.023, 9.651], [-7.712, 2.648, 9.708], [-1.531, 2.722, 9.761], [-0.023, 0.022, 9.719], [-3.101, 0.018, 9.77], [-4.635, 2.679, 9.873], [-6.136, -0.032, 9.85], [-9.267, 1.754, 10.172], [-7.688, -0.922, 10.266], [-0.015, 1.794, 10.296], [-3.082, 1.798, 10.444], [-1.592, 4.529, 10.411], [-6.198, 1.754, 10.455], [-4.624, -0.854, 10.774], [-9.368, 1.475, 11.851], [-2.582, 2.162, 12.01], [-6.743, 1.587, 11.979], [-10.492, -0.825, 11.958], [-4.252, 0.431, 11.944], [-1.642, 4.925, 12.0], [-7.919, -0.998, 11.979], [-5.102, 3.56, 12.196], [-9.148, -0.049, 12.557], [-2.803, 0.688, 13.17], [-8.064, 2.416, 13.119], [-8.486, 0.598, 14.029], [-0.603, 3.774, 14.137], [-5.022, 3.546, 14.1], [-5.951, -0.21, 14.241], [-1.267, 1.184, 14.359], [-3.33, 4.374, 14.03], [-10.464, -0.468, 14.444], [-6.635, 2.513, 14.442], [-3.921, 1.886, 14.474], [-9.319, -2.156, 14.349], [-1.776, 4.79, 15.182], [-6.976, 0.787, 15.435], [-4.925, 3.688, 16.143], [-10.219, -0.108, 16.356], [-3.813, 2.109, 16.511], [-9.34, 3.442, 16.308], [-2.135, 3.199, 16.361], [-7.659, -0.906, 16.233], [-5.482, 1.132, 16.638], [-11.045, 2.383, 16.522], [-2.836, 0.411, 16.482], [-8.215, 1.84, 16.591], [-0.63, 3.423, 17.664], [-6.058, -0.607, 17.393], [-3.907, 2.37, 18.521], [-9.266, 3.66, 18.29], [-2.902, 0.686, 18.434], [-8.116, 2.066, 18.727], [-1.244, 1.715, 18.447], [-6.446, 3.141, 18.539], [-4.514, 4.888, 18.613], [-9.81, 1.068, 18.812], [-1.788, 4.435, 18.883], [-7.091, 0.382, 18.747], [-10.42, -0.627, 19.604], [-4.941, 3.332, 19.873]]}, "structure_relaxed_in_r2scan": {"lattice_angstrom": [[0.0, 5.329, 0.0], [-10.768, -2.664, 0.0], [3.205, 0.725, 36.512]], "species": ["O", "Os", "O", "Si", "O", "O", "O", "O", "Os", "O", "O", "Os", "Os", "O", "O", "O", "O", "O", "Si", "O", "Si", "Si", "Si", "Si", "Si", "O", "C", "C", "C", "C", "C", "C", "C", "Si", "Si", "Si", "Si", "Si", "Si", "Si", "C", "C", "C", "C", "C", "C", "C", "Si", "Si", "Si", "Si", "Si", "Si", "Si", "C", "C", "C", "C", "C", "C", "C", "Si", "Si", "Si", "Si", "Si", "Si", "Si", "C", "C", "C", "C", "C", "C", "C", "Si", "Si", "Si", "Si", "Si", "Si", "Si", "C", "C", "C", "C", "C", "C", "C", "Si", "Si", "Si", "Si", "Si", "Si", "Si", "C", "C", "C", "C", "C", "C", "C", "Si", "Si", "Si", "Si", "Si", "Si", "Si", "C", "C", "C", "C", "C", "C", "C", "Si", "Si", "Si", "Si", "Si", "Si", "Si", "C", "C", "C", "C", "C", "C", "C", "Si", "Si", "Si", "Si", "Si", "Si", "Si", "C", "C", "C", "C", "C", "C", "C", "Si", "Si", "Si", "Si", "Si", "Si", "Si", "O", "O", "O", "O", "O", "O", "O", "O", "Si", "Os", "Os", "O", "O", "Os", "O", "O", "O", "Os", "O", "O", "O", "Os", "Os", "O", "O", "Os", "Os", "O", "O", "O", "O", "O", "O", "Os", "Os", "O", "O", "Os", "Os", "O", "O", "O", "O", "O", "O", "Os", "Os"], "cartesian_positions_angstrom": [[-6.122, -0.055, -16.108], [-10.239, -0.054, -15.793], [-8.7, 1.042, -15.654], [-1.182, 4.807, -15.69], [-1.14, 1.159, -15.69], [-2.902, -0.493, -15.675], [-9.154, -1.557, -15.565], [-6.48, 2.688, -15.388], [-4.876, 3.826, -15.574], [-4.115, 2.009, -15.552], [-0.536, 3.802, -14.594], [-5.538, 0.997, -14.617], [-3.562, -0.572, -13.488], [-6.642, -0.105, -12.994], [-8.453, 2.235, -12.859], [-0.18, 0.701, -12.845], [-9.067, -0.351, -12.802], [-5.402, 2.228, -12.829], [-5.499, 3.948, -12.45], [-2.661, 1.975, -12.491], [-7.963, 0.743, -12.345], [-9.416, -1.858, -12.304], [-1.666, 0.573, -12.217], [-4.242, 1.137, -12.247], [-2.39, 3.557, -11.962], [-0.68, 3.567, -11.691], [-6.072, 3.638, -10.561], [-7.716, 0.889, -10.501], [-9.256, -1.806, -10.445], [-4.555, 0.959, -10.407], [-1.548, 0.81, -10.323], [-0.128, 3.515, -10.31], [-3.005, 3.546, -10.215], [-6.14, 1.83, -9.901], [-7.667, -0.891, -9.874], [-9.267, 1.757, -9.823], [-4.562, -0.848, -9.777], [-0.02, 1.722, -9.743], [-3.039, 1.775, -9.661], [-1.548, 4.446, -9.535], [-6.162, 1.798, -7.966], [-7.687, -0.893, -7.958], [-9.249, 1.76, -7.918], [-4.616, -0.871, -7.886], [-10.769, -0.903, -7.856], [-3.073, 1.764, -7.806], [-1.54, 4.445, -7.721], [-7.696, 2.664, -7.295], [-6.163, 0.015, -7.291], [-9.221, -0.01, -7.268], [-4.63, 2.674, -7.254], [-10.753, 2.662, -7.194], [-1.533, 2.649, -7.179], [-3.096, -0.0, -7.173], [-9.225, 0.0, -5.366], [-6.162, 0.009, -5.38], [-7.695, 2.667, -5.383], [-3.089, -0.005, -5.307], [-4.626, 2.667, -5.357], [0.014, -0.001, -5.321], [-1.535, 2.652, -5.311], [0.01, 1.774, -4.705], [-7.692, -0.888, -4.732], [-9.22, 1.774, -4.718], [-4.631, -0.888, -4.715], [-6.162, 1.779, -4.728], [-1.536, 4.438, -4.703], [-3.086, 1.776, -4.705], [0.0, 1.776, -2.831], [-7.692, -0.888, -2.831], [-9.23, 1.776, -2.831], [-4.615, -0.888, -2.831], [-6.153, 1.776, -2.831], [-1.538, 4.441, -2.831], [-3.077, 1.776, -2.831], [-1.538, 0.888, -2.204], [-9.23, -1.776, -2.204], [0.0, 3.553, -2.204], [-6.153, 3.553, -2.204], [-7.692, 0.888, -2.204], [-3.077, 3.553, -2.204], [-4.615, 0.888, -2.204], [-1.538, 0.888, -0.317], [-9.23, -1.776, -0.317], [0.0, 3.553, -0.317], [-6.153, 3.553, -0.317], [-7.692, 0.888, -0.317], [-3.077, 3.553, -0.317], [-4.615, 0.888, -0.317], [-9.23, 0.0, 0.314], [-6.153, 0.0, 0.314], [-7.692, 2.664, 0.314], [-3.077, 0.0, 0.314], [-4.615, 2.664, 0.314], [0.0, 0.0, 0.314], [-1.538, 2.664, 0.314], [-9.23, 0.0, 2.206], [-6.153, 0.0, 2.206], [-7.692, 2.664, 2.206], [-3.077, 0.0, 2.206], [-4.615, 2.664, 2.206], [0.0, 0.0, 2.206], [-1.538, 2.664, 2.206], [-1.538, 0.888, 2.831], [-9.23, -1.776, 2.831], [0.0, 3.553, 2.831], [-6.153, 3.553, 2.831], [-7.692, 0.888, 2.831], [-3.077, 3.553, 2.831], [-4.615, 0.888, 2.831], [-1.546, 0.898, 4.712], [-9.228, -1.766, 4.712], [-0.004, 3.562, 4.708], [-6.148, 3.551, 4.718], [-7.687, 0.896, 4.717], [-3.081, 3.557, 4.717], [-4.613, 0.887, 4.724], [-0.008, 1.784, 5.326], [-7.678, -0.882, 5.338], [-9.233, 1.785, 5.328], [-4.615, -0.888, 5.364], [-6.142, 1.775, 5.363], [-1.547, 4.451, 5.338], [-3.083, 1.786, 5.364], [-0.009, 1.794, 7.202], [-9.239, 1.788, 7.209], [-1.552, 4.462, 7.213], [-7.672, -0.883, 7.22], [-4.614, -0.887, 7.251], [-3.082, 1.797, 7.258], [-6.139, 1.773, 7.262], [-9.226, -0.005, 7.793], [-7.684, 2.664, 7.829], [-0.026, 0.021, 7.824], [-1.541, 2.702, 7.863], [-3.093, 0.013, 7.896], [-6.125, -0.007, 7.916], [-4.615, 2.687, 7.945], [-9.228, -0.012, 9.666], [-7.714, 2.658, 9.711], [-1.523, 2.748, 9.758], [-0.025, 0.041, 9.726], [-3.103, 0.038, 9.76], [-4.637, 2.698, 9.859], [-6.146, -0.023, 9.838], [-9.271, 1.77, 10.168], [-7.689, -0.917, 10.267], [-0.017, 1.812, 10.3], [-3.07, 1.832, 10.386], [-1.595, 4.553, 10.408], [-6.192, 1.758, 10.446], [-4.62, -0.831, 10.736], [-9.359, 1.492, 11.853], [-2.628, 2.15, 11.973], [-6.734, 1.568, 11.99], [-10.498, -0.806, 11.978], [-4.352, 0.392, 11.977], [-1.666, 4.92, 12.009], [-7.924, -1.008, 11.993], [-5.054, 3.482, 12.203], [-9.15, -0.04, 12.554], [-2.853, 0.697, 13.147], [-8.054, 2.405, 13.124], [-8.496, 0.595, 14.021], [-0.68, 3.691, 14.112], [-5.019, 3.501, 14.074], [-5.944, -0.282, 14.303], [-1.278, 1.111, 14.329], [-3.349, 4.399, 14.033], [-10.49, -0.514, 14.446], [-6.628, 2.478, 14.413], [-3.923, 1.904, 14.513], [-9.311, -2.188, 14.33], [-1.786, 4.742, 15.195], [-6.98, 0.765, 15.456], [-4.935, 3.628, 16.147], [-10.214, -0.144, 16.336], [-3.815, 2.081, 16.552], [-9.363, 3.4, 16.291], [-2.136, 3.178, 16.394], [-7.663, -0.935, 16.243], [-5.504, 1.115, 16.682], [-11.053, 2.329, 16.507], [-2.838, 0.394, 16.488], [-8.218, 1.82, 16.594], [-0.614, 3.372, 17.682], [-6.07, -0.633, 17.412], [-3.905, 2.324, 18.549], [-9.255, 3.581, 18.267], [-2.894, 0.65, 18.455], [-8.095, 2.016, 18.733], [-1.219, 1.66, 18.445], [-6.457, 3.132, 18.576], [-4.506, 4.841, 18.617], [-9.781, 1.002, 18.808], [-1.723, 4.405, 18.91], [-7.055, 0.391, 18.788], [-10.408, -0.695, 19.602], [-4.951, 3.314, 19.908]]}}], "notes_on_the_results": {"notes": ["in 1 of its 2 cells the two crystals have mixed, so the interface isn't abrupt: the barrier there is that of the mixed layer found, and not of the contact's own crystal and face, and the interface energy includes the heat of that reaction, as far as this thin cell and short search let it go", "the search could add or remove atoms at the chemical potentials given, as if from a reservoir, and the interface energy includes what that gained; had the two crystals been their only source, with pure elements left over, the same cells would give −1.33 J/m², or less if those elements reacted in turn"]}, "run_times": ["structure search with the learned potential PET-MAD, 3 runs (172 to 202 atoms): 770 to 908 s each on 16 vCPUs (AMD EPYC).", "r²SCAN relaxation in our DFT code, 2 runs (172 to 199 atoms): 373 to 552 s each on 16 vCPUs (AMD EPYC, Intel Xeon).", "r²SCAN single point in our DFT code (172 atoms): 925 s on 16 vCPUs (AMD EPYC).", "r²SCAN single point in our DFT code (199 atoms): 922 s on 16 vCPUs (Intel Xeon)."]}